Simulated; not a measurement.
{"formula": "Mo", "space_group": "Im-3m", "property": "relaxed structure and ground state", "method": {"name": "vdW-DF-cx", "program": "VASP 6.6.1", "in_general": "The crystal is relaxed with density functional theory in VASP, a plane-wave PAW code, using vdW-DF-cx, a nonlocal van der Waals functional, with spin. DFT starts from a learned potential's guess (PET-MAD or PET-OMat) where that lies near the starting structure, and from the starting structure too where the guess goes far. A few collinear magnetic orders are tried wherever a moment survives, and the relaxation keeps the starting symmetry unless such an order lowers it. All this is at 0 K, for perfectly ordered crystals, without zero-point energy, spin–orbit coupling or a Hubbard U. VASP gives the energies, forces and stresses, and our own optimiser moves the atoms and the cell, with the stress corrected for the finite cutoff."}, "structure": {"cell": {"a": 3.135}, "sites": [["Mo", "2a", 0, 0, 0]], "relaxed_in": "vdW-DF-cx", "starting_structure": "a measured one from the Crystallography Open Database", "before_relaxation": {"space_group": "Im-3m", "cell": {"a": 3.146}, "sites": [["Mo", "2a", 0, 0, 0]]}}, "values": {"volume_Å3_per_atom": 15.41, "density_g_per_cm3": 10.34, "formation_energy_eV_per_atom": 0.0, "band_gap_eV": 0.0, "magnetic_order": "none"}, "measured": ["Measured at an unlisted temperature: a = 3.146 Å (Bernuy-Lopez et al., Chemistry of Materials, 2007; COD 4001313). The relaxed volume is 1.1% smaller."], "notes_on_the_results": {"notes": ["Relaxed Mo: space group Im-3m, 1 atom in the primitive cell, 15.41 Å³ per atom, 10.34 g/cm³", "Neighbours: Mo has 14 Mo (8 at 2.72 and 6 at 3.14 Å).", "Formation energy: 0.000 eV per atom, from bcc Mo (space group Im-3m).", "Magnetism: no moments. No lower state came from starting with parallel spins.", "Band gap (vdW-DF-cx): none, so it is a metal. The density of states at the Fermi level, averaged over about 0.1 eV, is 0.60 per eV per atom."]}, "run_times": {"this_calculation": ["VASP, vdW-DF-cx single point, 3 runs (1 atom, light settings): from 7 s (14×14×14 k-mesh) to 16 s (14×14×14 k-mesh, spin-polarised) on 16 vCPUs (AMD EPYC), summing to 34 s.", "The learned potential PET-OMat, finite-difference Hessian to precondition DFT's relaxation, 2 runs (1 atom): 8 s each on 4 vCPUs (Intel Xeon).", "VASP, vdW-DF-cx relaxation, 2 runs (1 atom, 3 steps): 25 s (15×15×15 k-mesh) and 33 s (20×20×20 k-mesh) on 16 vCPUs (AMD EPYC).", "VASP, vdW-DF-cx single point with band energies (1 atom, 14×14×14 k-mesh, bands at 232 k-points): 19 s on 16 vCPUs (AMD EPYC).", "Together these used 31 vCPU-minutes."]}}